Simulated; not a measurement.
{"molecule": "MnOF", "what": "The cross section and rate for the ionisation of fluorooxomanganese by electrons, with its polarisability, in the gas", "formula": "FMnO", "about": "Each species is calculated as one molecule in vacuum, in its lowest form found. Molecules are chosen to fill series, and some have never been made.", "series": ["The ions of MOF, in the gas", "The ions of Mn(O)X, in the gas", "The ions of MnOₙF, in the gas", "The ions of MnOFₙ, in the gas"], "method": {"structure": "The lowest form found of the neutral, a quintet, from starts that the learned potential OrbMol-v2 proposed. It was relaxed in ωB97X-D3(BJ), in PySCF.", "cross_section": "The binary-encounter-Bethe (BEB) model of Kim and Rudd (Phys. Rev. A 50, 3954), a formula with no fitted constant, on the binding and kinetic energies of Hartree–Fock orbitals from PySCF 2.15.1. Those are in def2-TZVP. The level with the largest share (99%) of the orbital that ωB97X-D3(BJ)'s ion lacks is moved to ωB97M-V's vertical ionisation energy, as is any that lies above that, and the others keep Hartree–Fock's energies, which are often too deep. The rates depend strongly on those levels, so they're rougher than the peak. It's the total over all the ions that a collision gives, but leaves out excitation followed by autoionisation. Orbitals of like energies are listed together. Atoms beyond Ne have that basis uncontracted, and SBKJC core potentials, after Huo and Kim (Chem. Phys. Lett. 319, 576). Ionisation from those cores is left out.", "on_G₀W₀'s_levels": "The same sum, on ωB97X-D3(BJ)'s orbitals in that basis, with their binding energies from PySCF's G₀W₀ (density-fitted, by analytic continuation), and with no level moved. Each estimates a band of the photoelectron spectrum, without spin–orbit coupling, though beyond about 20 eV a real band often breaks up into satellites. Levels that DFT puts deeper than 40 eV only keep DFT's energies, and are marked so. A level's make-up is Löwdin's, in the free atoms' orbitals. Each spin has levels of its own, which only roughly stand for the ion's multiplets.", "dipole_and_polarisability": "ωB97M-V without its VV10 term, in PySCF, with all electrons in x2c-TZVPPall and diffuse functions. The polarisability is the electronic part alone, from the dipole in small static fields."}, "checks_against_measurements": ["On 1 measured peak cross section of a transition metal's compound, BEB on Hartree–Fock's levels is off by 0.30 Å² (2.0%), but that is too few to judge. BEB on G₀W₀'s levels is off by 9.7%.", "The rates, and the cross sections away from the peak, aren't checked.", "On 23 measured first photoelectron bands of transition metals' compounds (mostly closed shells), G₀W₀ is off by a mean of 0.25 eV (2.6%) and at most 0.7 eV, which passes the limit of 5% that was set beforehand. Their deeper levels aren't checked.", "On 16 measured polarisabilities (of hydrides, halides, three metallocenes and OsO4), ωB97M-V is off by a mean of 0.31 Å³ (3.6%), which passes the limit of 6% that was set beforehand, as do its trends. It had no case like this one, so this counts as unchecked."], "doubts": ["Some of these results are doubtful; see the notes after them."], "vertical_ionisation_energy_eV": {"ωB97M-V": 10.65, "PBE0-D3(BJ)": 10.55, "r²SCAN-D4": 10.31, "B2GP-PLYP-D3(BJ)": 10.83, "CCSD(T)": 10.73}, "Hartree–Fock_orbitals_[binding_eV,kinetic_eV,electrons]": [[12.2, 75.4, 2, "moved to the ionisation energy"], [14.1, 60.7, 1], [14.5, 97.6, 1], [14.9, 71.6, 1], [15.0, 103.7, 1], [15.3, 91.5, 1], [15.5, 79.3, 2], [16.6, 64.3, 1], [16.7, 79.8, 1], [18.0, 173.0, 2], [18.3, 118.4, 1], [18.5, 151.6, 1], [19.0, 152.5, 1], [30.9, 78.5, 1], [35.3, 83.7, 1], [40.2, 105.6, 2], [61.7, 91.8, 3], [75.8, 94.6, 3], [100.6, 50.3, 1], [112.4, 51.2, 1], [559.4, 794.6, 2], [713.1, 1013.4, 2]], "BEB_cross_section_Å²": {"12 eV": 0.0862, "15 eV": 0.307, "20 eV": 1.18, "30 eV": 2.76, "50 eV": 4.39, "70 eV": 5.05, "100 eV": 5.37, "200 eV": 4.95, "500 eV": 3.32, "1000 eV": 2.14}, "its_peak": {"eV": 112, "Å²": 5.38}, "BEB_rate_coefficient_for_Maxwellian_electrons_m³_per_s": {"kT = 2 eV": {"value": 5.5e-17, "with_the_methods'_highest_and_lowest_ionisation_energies": [5e-17, 6.5e-17]}, "kT = 3 eV": {"value": 5.4e-16, "with_the_methods'_highest_and_lowest_ionisation_energies": [5.1e-16, 6e-16]}, "kT = 5 eV": {"value": 4.3e-15, "with_the_methods'_highest_and_lowest_ionisation_energies": [4.2e-15, 4.5e-15]}, "kT = 10 eV": {"value": 2.7e-14, "with_the_methods'_highest_and_lowest_ionisation_energies": [2.7e-14, 2.8e-14]}}, "on_G₀W₀'s_levels": {"G₀W₀_levels_[binding_eV,kinetic_eV,electrons,make-up]": [[10.8, 105.1, 1, "71% O 2p, 20% Mn 3d"], [11.1, 83.2, 1, "42% O 2p, 28% Mn 3d"], [12.4, 62.8, 1, "89% O 2p"], [12.7, 122.9, 1, "57% F 2p, 36% Mn 3d"], [13.0, 74.2, 1, "75% O 2p, 21% F 2p"], [13.0, 94.8, 1, "43% F 2p, 34% O 2p"], [13.4, 94.9, 1, "63% F 2p, 21% O 2p"], [13.8, 78.3, 2, "82% F 2p"], [14.1, 69.1, 1, "69% O 2p, 22% F 2p"], [14.3, 174.2, 2, "99% Mn 3d"], [15.0, 119.6, 1, "56% Mn 3d, 41% F 2p"], [15.1, 83.0, 1, "71% F 2p"], [15.3, 126.3, 1, "64% Mn 3d, 29% F 2p"], [15.8, 109.4, 1, "48% F 2p, 35% Mn 3d"], [27.9, 81.3, 1, "90% O 2s"], [29.6, 84.0, 1, "92% O 2s"], [35.1, 107.0, 2, "94% F 2s"], [57.1, 92.0, 3, "99% Mn 3p", "DFT's"], [63.2, 94.1, 3, "100% Mn 3p", "DFT's"], [89.9, 50.2, 1, "99% Mn 3s", "DFT's"], [95.7, 51.0, 1, "99% Mn 3s", "DFT's"], [523.5, 794.0, 2, "100% O 1s", "DFT's"], [672.2, 1012.9, 2, "100% F 1s", "DFT's"]], "BEB_cross_section_Å²": {"12 eV": 0.0541, "15 eV": 0.486, "20 eV": 1.73, "30 eV": 3.53, "50 eV": 5.34, "70 eV": 6.06, "100 eV": 6.38, "200 eV": 5.82, "500 eV": 3.87, "1000 eV": 2.48}, "its_peak": {"eV": 108, "Å²": 6.39}, "BEB_rate_coefficient_for_Maxwellian_electrons_m³_per_s": {"kT = 2 eV": 7e-17, "kT = 3 eV": 7.4e-16, "kT = 5 eV": 5.9e-15, "kT = 10 eV": 3.5e-14}, "agreement": "Its first level, at 10.76 eV, is 1% above ωB97M-V's vertical ionisation energy. Its peak is 19% above that on Hartree–Fock's levels, and its rate at kT = 3 eV is 37% above theirs."}, "in_ωB97M-V": {"dipole_moment_D": 0.04, "mean_polarisability_Å³": 4.53}, "atoms_in_ωB97X-D3(BJ)_Å": "Mn 0.000 0.000 0.000; O -0.818 0.988 1.221; F 0.833 -1.009 -1.239", "notes_on_the_results": {"doubts": ["In ωB97M-V, MnOF is a mixture of spins (⟨S²⟩ is 6.76, against 6.00 for a pure quintet), and no energy is corrected for that.", "In ωB97M-V, MnOF⁺ at the neutral's structure is a mixture of spins (⟨S²⟩ is 5.14, against 3.75 for a pure quartet), and no energy is corrected for that."]}, "run_times": ["ωB97X-D3(BJ) relaxations of a neutral species, with its vibrations, and its single points in four functionals and with spin–orbit coupling, and its ions at that structure, its Hartree–Fock orbitals and its dipole in small fields, in PySCF (3 atoms): 485 s on 4 vCPUs (AMD EPYC).", "ωB97X-D3(BJ) single points of a neutral and its cation, with the neutral's Hartree–Fock orbitals and G0W0 levels, in PySCF (3 atoms): 58 s on 4 vCPUs (Intel Xeon)."]}